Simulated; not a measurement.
{"formula": "CrTiVSe4", "space_group": "Cm", "property": "phonon spectrum", "method": {"name": "harmonic phonons by finite displacements in r²SCAN", "program": "The DFT code for the forces and phonopy 4.13 for the interpolation, with our own scripts for the force constants and sums", "known_error": "In our tests of r²SCAN on magnetic insulators, mostly with a U, the highest optical frequency at Γ, without any longitudinal shift, was typically 1% from the measured one and at worst 35% (17 crystals), and the entropy, which lacks the spins' part, up to 22% too low (4)."}, "notes": ["The force constants are from frozen waves at 6 distinct wavevectors, on a superlattice that is at least 7 Å across.", "The LO–TO splitting is from Born charges and ε∞ found by perturbation theory with PBEsol+U, on the crystal as relaxed in PBEsol+U, with a U of 2.8 eV on Cr, 4 eV on Ti and 2.4 eV on V, so the longitudinal modes and the highest frequency are less sure than the rest.", "The optical frequencies at Γ are without the shift of the longitudinal modes.", "On a superlattice under 10 Å across the displacements may be off by 5% or more, since it has few of the long waves on which they rest.", "The sums over the modes are given whether or not the crystal survives to each temperature, and leave out anharmonicity, thermal expansion and the spins' part.", "An instability between the calculated wavevectors could be missed, as could a weak one to a uniform strain.", "The Debye temperature is that of a Debye spectrum with the same mean frequency, and can lie far from the usual one, which rests on the sound waves.", "The dispersion's lines are in the reciprocal axes of the conventional cell, and run from Γ up to the wave that doubles the primitive cell. A point with * is interpolated, which is least sure for the lowest branches, and can make a real mode imaginary. At ζ = 0 the longitudinal modes have their shift for that direction. On a superlattice under 10 Å across, a low mode with * can be off by half or more, as one was in our test of HfVGe.", "Wavevectors q are in the reciprocal axes of the conventional cell.", "The remaining notes are on the crystal's structure and ground state.", "r²SCAN can choose the wrong magnetic order, or give one to a crystal that really has none."], "caution": "The crystal's structure or ground state is in some doubt; see the notes after the results.", "values": {"has_imaginary_modes": false, "highest_frequency_cm-1": 314, "optical_frequencies_at_gamma_cm-1": [103, 118, 130, 135, 144, 162, 170, 174, 190, 198, 207, 224, 225, 228, 239, 259, 274, 302], "highest_longitudinal_frequency_at_gamma_cm-1": 310, "frequencies_at_zone_boundary_cm-1": {"q = (1, 0, 1/2)": [58, 60, 95, 97, 107, 118, 123, 130, 156, 166, 172, 187, 216, 218, 227, 228, 234, 236, 259, 265, 298], "q = (1, 0, 0)": [63, 72, 92, 104, 105, 113, 123, 140, 155, 157, 162, 190, 205, 223, 228, 229, 231, 242, 245, 272, 314], "q = (0, 0, 1/2)": [67, 80, 80, 81, 111, 121, 122, 139, 162, 164, 173, 191, 204, 216, 217, 227, 234, 249, 257, 265, 306], "q = (1/2, 1/2, 1/2)": [78, 106, 111, 117, 126, 130, 142, 148, 159, 160, 172, 191, 210, 214, 221, 229, 236, 243, 248, 263, 286], "q = (1/2, 1/2, 0)": [83, 99, 111, 122, 131, 141, 143, 152, 159, 165, 170, 185, 207, 211, 228, 230, 231, 243, 249, 261, 273]}, "dispersion_cm-1": {"(ζ, 0, 0)": {"ζ = 0": [0, 0, 0, 103, 118, 130, 136, 145, 161, 171, 175, 190, 200, 207, 224, 225, 232, 239, 260, 275, 309], "ζ = 1/4*": [21, 23, 31, 104, 119, 128, 134, 142, 160, 167, 175, 189, 205, 210, 222, 225, 232, 238, 259, 274, 310], "ζ = 1/2*": [41, 44, 59, 105, 120, 122, 128, 138, 158, 162, 172, 188, 213, 215, 219, 226, 233, 237, 256, 273, 312], "ζ = 3/4*": [57, 63, 82, 106, 112, 116, 124, 139, 156, 159, 166, 189, 208, 220, 227, 227, 234, 236, 251, 272, 313], "ζ = 1": [63, 72, 92, 104, 105, 113, 123, 140, 155, 157, 162, 190, 205, 223, 228, 229, 231, 242, 245, 272, 314]}, "(0, ζ, 0)": {"ζ = 0": [0, 0, 0, 107, 118, 131, 135, 144, 162, 170, 174, 190, 198, 211, 224, 228, 233, 259, 274, 300, 302], "ζ = 1/4*": [62, 72, 91, 119, 125, 138, 144, 152, 159, 161, 169, 173, 197, 220, 225, 229, 240, 250, 261, 283, 284], "ζ = 1/2*": [83, 104, 109, 121, 127, 141, 143, 154, 161, 164, 171, 183, 208, 212, 228, 230, 233, 239, 251, 261, 273], "ζ = 3/4*": [82, 84, 91, 115, 122, 128, 134, 145, 157, 165, 179, 188, 201, 219, 230, 236, 238, 240, 252, 259, 291], "ζ = 1": [63, 72, 92, 104, 105, 113, 123, 140, 155, 157, 162, 190, 205, 223, 228, 229, 231, 242, 245, 272, 314]}, "(0, 0, ζ)": {"ζ = 0": [0, 0, 0, 103, 119, 130, 135, 144, 161, 170, 174, 190, 205, 207, 225, 226, 228, 239, 263, 281, 308], "ζ = 1/8*": [20, 23, 36, 103, 117, 127, 128, 149, 162, 165, 179, 189, 206, 208, 224, 226, 230, 238, 263, 279, 308], "ζ = 1/4*": [39, 44, 70, 100, 106, 124, 125, 146, 162, 165, 179, 189, 207, 211, 220, 227, 236, 236, 262, 273, 307], "ζ = 3/8*": [57, 63, 88, 93, 102, 120, 123, 142, 162, 165, 175, 190, 205, 214, 217, 227, 235, 243, 261, 267, 306], "ζ = 1/2": [67, 80, 80, 81, 111, 121, 122, 139, 162, 164, 173, 191, 204, 216, 217, 227, 234, 249, 257, 265, 306]}}, "density_of_states": {"bin_width_cm-1": 20, "percent_of_modes": [0, 0, 1, 4, 6, 10, 10, 11, 11, 4, 9, 14, 9, 6, 3, 1]}, "mean_frequency_cm-1": 178, "mean_frequency_by_element_cm-1": {"Cr": 207, "Ti": 205, "V": 196, "Se": 159}, "debye_temperature_of_the_mean_frequency_K": 341, "widest_gap_cm-1": 0, "zero_point_energy_meV_per_atom": 33.1, "vibrational_free_energy_meV_per_atom": {"50 K": 33, "100 K": 30, "200 K": 13, "298 K": -15, "600 K": -143, "1000 K": -371}, "vibrational_entropy_J_per_K_mol_atoms": {"50 K": 2.4, "100 K": 9.6, "200 K": 22.5, "298 K": 31.5, "600 K": 48.3, "1000 K": 60.9}, "isochoric_heat_capacity_J_per_K_mol_atoms": {"50 K": 5.9, "100 K": 14.9, "200 K": 21.5, "298 K": 23.3, "600 K": 24.5, "1000 K": 24.8}, "isochoric_specific_heat_at_298_K_J_per_g_K": 0.35, "mean_on_site_force_constant_N_per_m": {"Cr": 142, "Ti": 135, "V": 125, "Se": 133}, "rms_displacement_along_one_axis_at_298_K_Å": {"Cr": 0.079, "Ti": 0.089, "V": 0.08, "Se": 0.079}, "rms_displacement_along_one_axis_at_0_K_Å": {"Cr": 0.043, "Ti": 0.046, "V": 0.044, "Se": 0.04}, "rms_displacement_by_axis_at_298_K_Å": {"Cr": {"a": 0.082, "b": 0.076, "c": 0.079}, "Ti": {"a": 0.081, "b": 0.101, "c": 0.083}, "V": {"a": 0.082, "b": 0.078, "c": 0.081}, "Se": {"a": 0.08, "b": 0.078, "c": 0.078}}}, "structure": {"cell": {"a": 13.449, "b": 3.649, "c": 6.382, "beta": 117.01}, "sites": [["Cr", "2a", 0, 0, 0], ["Ti", "2a", 0.4848, 0, 0.4303], ["V", "2a", 0.742, 0, 0.7253], ["Se", "2a", 0.1095, 0, 0.7518], ["Se", "2a", 0.3799, 0, 0.7032], ["Se", "2a", 0.6237, 0, 0.2631], ["Se", "2a", 0.861, 0, 0.1708]], "relaxed_in": "r²SCAN", "starting_structure": "a calculated one, made by putting other elements into a structure from the Materials Project or the Crystallography Open Database and relaxing it with the learned potential PET-OMat"}, "ground_state": {"method": "r²SCAN", "program": "dft", "energy_above_hull_meV_per_atom": 26, "magnetic_order": "antiferromagnetic"}, "notes_on_the_results": {"notes": ["The zone's boundary is listed only where a wave doubles the cell. The softest mode there has 67% of its kinetic energy on Se, 11% on Ti, 11% on V and 11% on Cr.", "The spectrum has no gap wider than 6 cm⁻¹.", "The forces are those of its calculated antiferromagnetic order at 0 K.", "The remaining notes are on the crystal's structure and ground state.", "Against the structure on which the magnetic orders were first compared, the lowest one's relaxation shifts atoms by up to 0.10 Å.", "Calculated moments can open a gap as narrow as this crystal's in one that is really a metal, as r²SCAN's do in TaSe₂, though a real gap may also be wider."]}, "run_times": {"this_property": ["r²SCAN single point, 113 runs (spin-polarised): from 51 s (14 atoms, 192 k-points) to 3.9 min (28 atoms, 96 k-points) on 16 vCPUs (AMD EPYC), summing to 3.9 h.", "PBEsol+U single point, 4 runs (14 atoms, spin-polarised): from 14 s (20 k-points, light settings) to 23 s (40 k-points) on 4 vCPUs (AMD EPYC), summing to 73 s.", "PBEsol+U single point (14 atoms, 160 k-points, spin-polarised): 22 s on 16 vCPUs (AMD EPYC).", "PBEsol+U search for the lowest filling of the orbitals, 2 runs (14 atoms, 15 k-points, spin-polarised, light settings): 11 s to 2.4 min each on 4 vCPUs (AMD EPYC).", "PBEsol+U relaxation (14 atoms, 80 k-points, spin-polarised, 7 steps): 36 s on 16 vCPUs (AMD EPYC).", "PBEsol+U single point with band energies, 3 runs (14 atoms, 160 k-points, spin-polarised): from 22 s (bands at 26 k-points) to 49 s (bands at 127 k-points) on 16 vCPUs (AMD EPYC), summing to 95 s.", "PBEsol+U DFPT permittivity and Born charges with their ground state (14 atoms, 160 k-points, spin-polarised): 14 min on 32 vCPUs (AMD EPYC).", "phonopy, phonon spectrum and thermal properties from given force constants (7 atoms): 3 s on 4 vCPUs (AMD EPYC).", "phonopy, phonon density of states from given force constants (7 atoms): 2 s on 4 vCPUs (AMD EPYC).", "phonopy, phonon dispersion from given force constants (7 atoms): 2 s on 4 vCPUs (AMD EPYC).", "Together these used 71 vCPU-hours."]}}